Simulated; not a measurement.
{"formula": "CdZn4Te5", "space_group": "P3m1", "property": "electric field gradients and quadrupole couplings", "method": {"name": "r²SCAN+rVV10", "program": "dft", "known_error": "In our tests on 74 crystals, 83 quadrupole couplings of various elements lay typically 10% from the measured ones, and within 25% four times in five, though small ones can be far off."}, "notes": ["The gradients are for atoms at rest. Vzz is the tensor's principal value of largest size. A coupling is the size of eQVzz/h, for the isotope's tabulated quadrupole moment Q (Stone, IAEA, INDC(NDS)-0833, 2021). A site's number counts its element's sites in the structure's order.", "Spin–orbit coupling is left out, which can move the gradients at and beside Te. In our tests it moved some heavy elements' by next to nothing, and Bi's in Bi₂Se₃ by over half.", "The remaining notes are on the crystal's structure and ground state.", "The gap in r²SCAN+rVV10 is typically 20 to 30% too narrow, by our tests.", "With spin–orbit coupling a gap in r²SCAN+rVV10 is usually too narrow, so it needn't be nearer the real one than the gap without."], "caution": "The crystal's structure or ground state is in some doubt; see the notes after the results.", "values": {"sites": {"Cd1": {"Vzz_1e21_V_per_m2": -0.5, "asymmetry": 0.0}, "Cd2": {"Vzz_1e21_V_per_m2": -0.47, "asymmetry": 0.0}, "Zn1": {"Vzz_1e21_V_per_m2": -0.29, "asymmetry": 0.0, "Vzz_axis": "along c (towards a neighbouring Te)", "isotope": "67Zn", "quadrupole_coupling_size_MHz": 0.847, "highest_NQR_line_MHz": 0.254}, "Zn2": {"Vzz_1e21_V_per_m2": -0.29, "asymmetry": 0.0, "Vzz_axis": "along c (towards a neighbouring Te)", "isotope": "67Zn", "quadrupole_coupling_size_MHz": 0.843, "highest_NQR_line_MHz": 0.253}, "Zn3": {"Vzz_1e21_V_per_m2": -0.31, "asymmetry": 0.0, "Vzz_axis": "along c (towards a neighbouring Te)", "isotope": "67Zn", "quadrupole_coupling_size_MHz": 0.914, "highest_NQR_line_MHz": 0.274}, "Zn4": {"Vzz_1e21_V_per_m2": 0.103, "asymmetry": 0.0, "Vzz_axis": "along c (towards a neighbouring Te)", "isotope": "67Zn", "quadrupole_coupling_size_MHz": 0.305, "highest_NQR_line_MHz": 0.092}, "Zn5": {"Vzz_1e21_V_per_m2": -0.33, "asymmetry": 0.0, "Vzz_axis": "along c (towards a neighbouring Te)", "isotope": "67Zn", "quadrupole_coupling_size_MHz": 0.968, "highest_NQR_line_MHz": 0.29}, "Zn6": {"Vzz_1e21_V_per_m2": -0.29, "asymmetry": 0.0, "Vzz_axis": "along c (towards a neighbouring Te)", "isotope": "67Zn", "quadrupole_coupling_size_MHz": 0.851, "highest_NQR_line_MHz": 0.255}, "Zn7": {"Vzz_1e21_V_per_m2": -0.29, "asymmetry": 0.0, "Vzz_axis": "along c (towards a neighbouring Te)", "isotope": "67Zn", "quadrupole_coupling_size_MHz": 0.846, "highest_NQR_line_MHz": 0.254}, "Zn8": {"Vzz_1e21_V_per_m2": 0.146, "asymmetry": 0.0, "Vzz_axis": "along c (towards a neighbouring Te)", "isotope": "67Zn", "quadrupole_coupling_size_MHz": 0.432, "highest_NQR_line_MHz": 0.13}, "Te1": {"Vzz_1e21_V_per_m2": 0.85, "asymmetry": 0.0}, "Te2": {"Vzz_1e21_V_per_m2": 0.97, "asymmetry": 0.0}, "Te3": {"Vzz_1e21_V_per_m2": -0.194, "asymmetry": 0.0}, "Te4": {"Vzz_1e21_V_per_m2": -0.22, "asymmetry": 0.0}, "Te5": {"Vzz_1e21_V_per_m2": -0.29, "asymmetry": 0.0}, "Te6": {"Vzz_1e21_V_per_m2": 11.9, "asymmetry": 0.0}, "Te7": {"Vzz_1e21_V_per_m2": -0.22, "asymmetry": 0.0}, "Te8": {"Vzz_1e21_V_per_m2": -0.22, "asymmetry": 0.0}, "Te9": {"Vzz_1e21_V_per_m2": -0.198, "asymmetry": 0.0}, "Te10": {"Vzz_1e21_V_per_m2": 11.9, "asymmetry": 0.0}}}, "structure": {"cell": {"a": 4.34, "c": 35.983}, "sites": [["Cd", "1a", 0, 0, 0], ["Cd", "1a", 0, 0, 0.2073], ["Zn", "1a", 0, 0, 0.4069], ["Zn", "1a", 0, 0, 0.602], ["Zn", "1a", 0, 0, 0.7971], ["Zn", "1b", "1/3", "2/3", 0.1017], ["Zn", "1b", "1/3", "2/3", 0.3093], ["Zn", "1b", "1/3", "2/3", 0.5044], ["Zn", "1b", "1/3", "2/3", 0.6995], ["Zn", "1b", "1/3", "2/3", 0.8944], ["Te", "1a", 0, 0, 0.0779], ["Te", "1a", 0, 0, 0.2852], ["Te", "1a", 0, 0, 0.4802], ["Te", "1a", 0, 0, 0.6754], ["Te", "1a", 0, 0, 0.8705], ["Te", "1b", "1/3", "2/3", 0.1748], ["Te", "1b", "1/3", "2/3", 0.3827], ["Te", "1b", "1/3", "2/3", 0.5778], ["Te", "1b", "1/3", "2/3", 0.7729], ["Te", "1b", "1/3", "2/3", 0.9675]], "relaxed_in": "r²SCAN+rVV10", "starting_structure": "a calculated one from the Alexandria database"}, "ground_state": {"method": "r²SCAN+rVV10", "program": "dft", "energy_above_hull_meV_per_atom": 18, "magnetic_order": "none"}, "notes_on_the_results": {"notes": ["The remaining notes are on the crystal's structure and ground state.", "The ground state's band edges weren't searched for again with spin–orbit coupling, so its gap with that may be too wide."]}, "run_times": {"this_property": ["r²SCAN+rVV10 single point with electric field gradients (20 atoms, 144 k-points): 29 s on 16 vCPUs (AMD EPYC)."]}}